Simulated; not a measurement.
{"reaction": "TeH(NMe2) → TeH + NMe2", "what": "Loss of NMe2 from (dimethylamido)hydridotellurium as a radical, in the gas", "ligands": {"NMe2": "dimethylamido"}, "about": "Each species is calculated as one uncharged molecule in vacuum, in its lowest form found, whatever its form in a real solid, liquid or vapour. Molecules are chosen to fill series, and some have never been made.", "series": ["Loss of NMe2 from MH(NMe2) as a radical, in the gas", "Loss of X from TeHX as a radical, in the gas", "Loss of NMe2 from Te(NMe2)Z as a radical, in the gas"], "method": {"program": "The DFT code, in Gaussian basis sets, with all electrons and scalar relativity (X2C).", "structures": "Shapes, conformers and spins were searched with the learned potential OrbMol-v2. The lowest few of each spin were then relaxed in PBE0-D3(BJ), which also gave the harmonic vibrations. That used x2c-TZVPPall on C and H, and the energies' basis on other atoms.", "energies": "Single points on those structures, each with a search for lower electronic states, in x2c-TZVPPall (quadruple zeta from K on) with added diffuse functions, and with no counterpoise correction. Open shells are unrestricted, and so is a singlet where that lowers it. Each species has the spin that is lowest in ωB97M-V, which is the main method. ωB97M(2) is a double hybrid.", "CCSD(T)": "On restricted Hartree–Fock orbitals, in x2c-TZVPPall, plus MP2's change on going to x2c-QZVPPall with added diffuse functions. Hf to Hg instead have cc-pwCVTZ-PP and cc-pwCVQZ-PP, with core potentials. The valence is correlated, with any shells just under it, and the rest is frozen. It isn't extrapolated to a complete basis.", "thermal_terms": "An ideal gas at 1 bar, of rigid rotors with PBE0-D3(BJ)'s unscaled harmonic vibrations. The entropy of modes under about 100 cm⁻¹ is damped by Grimme's formula. Only one conformer counts, so entropies and free energies of floppy molecules are rough. All the methods share these terms, and the spin–orbit shift.", "charges_and_bond_orders": "Intrinsic charges and spin populations come from the DFT code's own form of intrinsic atomic orbitals, and bond orders are Wiberg–Mayer indices in similar orbitals.", "spin_orbit_coupling": "Its shift is that of self-consistent two-component PBE0, in a triple-zeta basis with spin–orbit core potentials on heavy atoms. A light degenerate radical has its first-order lowering instead, and a free F, Cl or Br atom has its hydride's shift plus that lowering (an atom's from the DFT code's built-in PBE atom)."}, "check_against_measurements": "This reaction counts as unchecked, as the check had too few cases like it. On 36 measured main-group bond enthalpies (nearly all to H, halogens or alkyls, and none of them to Ga or In), ωB97M-V is off by a mean of 10 kJ/mol (3.1%), and passes the marks that were set beforehand.", "check_of_the_search": "Of 139 random reactions that were searched again, with 2.5 times the effort and other random starts, 0 of 263 species and 2 of 32 saddles came out over 4 kJ/mol lower. The largest fall in a barrier was 41 kJ/mol (13%). The reaction enthalpies moved by a mean of 0.1 kJ/mol (0.04%). That leaves out 1 whose repeat hadn't ended.", "doubts": ["TeH has a degenerate ground state, whose spin–orbit lowering (about 22 kJ/mol to first order) is treated only roughly, and may be missed in part or wholly. Every method shares that error."], "products_less_reactants": {"enthalpy_at_298_K_kJ_per_mol": {"ωB97M-V": 161.5, "PBE0-D3(BJ)": 159.3, "r²SCAN-D4": 145.2, "ωB97M(2)": 175.6, "CCSD(T)": 172.3}, "agreement": "The 5 values agree on its sign. They span 30 kJ/mol, or 19% of ωB97M-V's.", "its_parts_kJ_per_mol": {"ωB97M-V electronic energy": 197.2, "spin–orbit shift": -24.3, "PBE0-D3(BJ) zero-point energy": -16.6, "heating to 298 K": 5.1}, "PBE0-D3(BJ)_entropy_at_298_K_J_per_mol_K": 162, "ωB97M-V_Gibbs_energy_at_1_bar_kJ_per_mol": {"298 K": 113, "500 K": 82, "700 K": 51}, "D3(BJ)_dispersion's_part_of_PBE0's_value_kJ_per_mol": 10.6}, "the_broken_bond_in_PBE0-D3(BJ)": {"ligand": "NMe2", "distances_Å": {"Te–N": 2.016}, "bond_order": 0.92, "relaxed_force_constant_N_per_m": 251, "ligand's_intrinsic_charge_e": -0.26, "ligand's_Bader_charge_e": -0.41, "electronic_energy_to_part_the_unrelaxed_fragments_kJ_per_mol": 197, "their_relaxation_afterwards_kJ_per_mol": {"the rest": 0, "the ligand": -3}}, "ceilings_on_the_rate": {"method": "A rough ceiling, as no path was searched: the equilibrium constant, times the rate at which the two products would rejoin if every collision of hard spheres 5 Å across did so, and at most kT/h. A barrier to rejoining, a change of spin or the need to line up makes the real rate lower, perhaps by powers of ten. It's the forward rate alone, in the high-pressure limit, so a small molecule at a reactor's pressure can be far slower, and a surface far faster. The rates aren't checked against measurements, and an error of 10 kJ/mol changes one 8-fold at 300 °C. The methods share their entropies, whose error can be tenfold too, and isn't in the spread.", "200 °C": {"log10_of_the_rate_per_s": {"ωB97M-V": 0.4, "PBE0-D3(BJ)": 0.6, "r²SCAN-D4": 2.2, "ωB97M(2)": -1.2, "CCSD(T)": -0.8}, "spread_across_methods_in_powers_of_ten": 3.4, "in_ωB97M-V": {"set_by": "the products' parting", "ΔH_kJ_per_mol": 161, "log10_of_the_prefactor_of_exp(−ΔH/RT)_per_s": 18.2}}, "300 °C": {"log10_of_the_rate_per_s": {"ωB97M-V": 3.4, "PBE0-D3(BJ)": 3.6, "r²SCAN-D4": 4.9, "ωB97M(2)": 2.1, "CCSD(T)": 2.4}, "spread_across_methods_in_powers_of_ten": 2.8, "in_ωB97M-V": {"set_by": "the products' parting", "ΔH_kJ_per_mol": 161, "log10_of_the_prefactor_of_exp(−ΔH/RT)_per_s": 18.0}}, "400 °C": {"log10_of_the_rate_per_s": {"ωB97M-V": 5.5, "PBE0-D3(BJ)": 5.7, "r²SCAN-D4": 6.8, "ωB97M(2)": 4.4, "CCSD(T)": 4.7}, "spread_across_methods_in_powers_of_ten": 2.4, "in_ωB97M-V": {"set_by": "the products' parting", "ΔH_kJ_per_mol": 160, "log10_of_the_prefactor_of_exp(−ΔH/RT)_per_s": 17.9}}}, "species": [{"species": "TeH(NMe2)", "name": "(dimethylamido)hydridotellurium", "formula": "C2H7NTe", "spin": "singlet", "starts_relaxed": {"by the learned potential": 24, "by DFT, until clearly higher": 1}, "in_PBE0-D3(BJ)": {"bonds_to_the_centre": [{"ligand": "H", "count": 1, "distances_Å": {"Te–H": 1.679}, "bond_order": 0.94, "relaxed_force_constant_N_per_m": 244, "ligand's_intrinsic_charge_e": -0.06}, {"ligand": "NMe2", "count": 1, "distances_Å": {"Te–N": 2.016}, "bond_order": 0.92, "relaxed_force_constant_N_per_m": 251, "ligand's_intrinsic_charge_e": -0.26}], "angles_degrees": {"H–Te–N": [97]}, "centre's_charge_e": {"intrinsic": 0.32, "Bader": 0.66}, "dipole_moment_D": 0.98, "highest_filled_level_eV": -6.26, "orbital_gap_eV": 5.22, "zero_point_energy_kJ_per_mol": 232.2, "entropy_at_298_K_J_per_mol_K": 331, "strongest_harmonic_infrared_bands_[cm⁻¹,km/mol]": [[691, 42], [981, 46], [2040, 88], [2967, 142], [3052, 80]], "atoms_Å": "Te 0.000 0.000 0.000; H 0.848 -0.822 -1.194; C -0.851 -2.647 0.946; N -1.376 -1.428 0.366; C -2.282 -1.698 -0.731; H -0.213 -2.416 1.798; H -0.268 -3.249 0.231; H -1.687 -3.261 1.296; H -3.106 -2.320 -0.364; H -2.699 -0.768 -1.115; H -1.803 -2.234 -1.566"}}, {"species": "TeH", "name": "tellurium monohydride", "formula": "HTe", "spin": "doublet", "⟨S²⟩_in_ωB97M-V": 0.753, "starts_relaxed": {"by the learned potential": 8, "by DFT, until clearly higher": 1}, "in_PBE0-D3(BJ)": {"bonds_to_the_centre": [{"ligand": "H", "count": 1, "distances_Å": {"Te–H": 1.659}, "bond_order": 1.0, "relaxed_force_constant_N_per_m": 273, "ligand's_intrinsic_charge_e": 0.0}], "centre's_charge_e": {"intrinsic": 0.0, "Bader": 0.21}, "centre's_intrinsic_spin_population": 1.03, "dipole_moment_D": 0.15, "highest_filled_level_eV": -6.45, "orbital_gap_eV": 2.22, "zero_point_energy_kJ_per_mol": 12.9, "entropy_at_298_K_J_per_mol_K": 213, "strongest_harmonic_infrared_bands_[cm⁻¹,km/mol]": [[2153, 36]], "atoms_Å": "Te 0.000 0.000 0.000; H -0.089 0.366 1.616"}}, {"species": "NMe2", "name": "dimethylaminyl radical", "formula": "C2H6N", "smiles": "C[N]C", "spin": "doublet", "⟨S²⟩_in_ωB97M-V": 0.754}], "run_times": ["search over shapes, conformers and spins, with the learned potential OrbMol-v2, 3 runs (2 to 11 atoms): 10 to 36 s each on 4 vCPUs (AMD EPYC).", "PBE0-D3(BJ) relaxations and vibrations, in the DFT code, 3 runs (2 to 11 atoms): 12 to 138 s each on 4 vCPUs (AMD EPYC).", "single points in four functionals, with PBE0's charges and bond orders, in the DFT code, 3 runs (2 to 11 atoms): 10 to 126 s each on 4 vCPUs (AMD EPYC).", "PBE0 single points without and with spin–orbit coupling, in the DFT code, 3 runs (2 to 11 atoms): 4 to 23 s each on 4 vCPUs (AMD EPYC).", "CCSD(T) in a triple-zeta basis, and MP2 in a quadruple-zeta one, in the DFT code (11 atoms): 26 s on 16 vCPUs (AMD EPYC).", "CCSD(T) in a triple-zeta basis, and MP2 in a quadruple-zeta one, in the DFT code (2 atoms): 5 s on 4 vCPUs (AMD EPYC).", "CCSD(T) in a triple-zeta basis, and MP2 in a quadruple-zeta one, in the DFT code (9 atoms): 28 s on 8 vCPUs (AMD EPYC).", "PBE0-D3(BJ) single points of the two unrelaxed fragments, in the DFT code (2 atoms): 9 s on 4 vCPUs (AMD EPYC)."]}